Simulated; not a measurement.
{"formula": "KMnP", "space_group": "P4/nmm", "property": "electronic permittivity and Born charges", "method": {"name": "HSE06 perturbation theory, with the ions held, on the structure from r²SCAN+rVV10, in its magnetic order", "program": "dft", "known_error": "In our tests of HSE06 on 15 magnetic insulators, beside four in which it gave no value or didn't finish, the electronic permittivity was typically 6% from the measured one, and no crystal's mean error was much over 10%, except in two compounds of Eu, whose values were 20 and 51% too high."}, "notes": ["The indices and the reflectance, at normal incidence, hold well below the gap and above the vibrations, and the polarisability is by Clausius and Mossotti's relation. A single permittivity is a mean over directions, and the single index and the reflectance follow from the mean electronic permittivity. The principal indices are listed lowest first, and the birefringence is their spread.", "Tensors have x along a and y in the plane of a and b, and a Born tensor is that of the atom at its site's listed position, with a row for each direction of the field.", "The structure's stability wasn't tested in HSE06.", "The remaining notes are on the crystal's structure and ground state.", "Without a U, the gap in r²SCAN+rVV10 of a compound with moments on an open d shell can be several times too narrow.", "r²SCAN+rVV10 can choose the wrong magnetic order, or give one to a crystal that really has none."], "caution": "Some of these results are doubtful; see the notes after them.", "values": {"electronic_permittivity": 6.37, "refractive_index": 2.52, "principal_refractive_indices": [2.223, 2.661, 2.661], "birefringence": 0.438, "reflectance_below_the_gap": 0.187, "electronic_polarisability_Å3_per_formula_unit": 10.2, "electronic_permittivity_tensor": [[7.08, 0, 0], [0, 7.08, 0], [0, 0, 4.94]], "born_charges_e": [{"site": "K", "mean": 1.13, "tensor": [[1.03, 0, 0], [0, 1.03, 0], [0, 0, 1.32]]}, {"site": "Mn", "mean": 1.19, "tensor": [[1.63, 0, 0], [0, 1.63, 0], [0, 0, 0.29]]}, {"site": "P", "mean": -2.32, "tensor": [[-2.67, 0, 0], [0, -2.67, 0], [0, 0, -1.61]]}]}, "structure": {"origin_choice": 2, "cell": {"a": 4.192, "c": 7.607}, "sites": [["K", "2c", 0.25, 0.25, 0.3561], ["Mn", "2a", 0.75, 0.25, 0], ["P", "2c", 0.25, 0.25, 0.8235]], "relaxed_in": "r²SCAN+rVV10", "starting_structure": "a calculated one from the Materials Project"}, "ground_state": {"method": "r²SCAN+rVV10", "program": "dft", "energy_above_hull_meV_per_atom": 0, "magnetic_order": "antiferromagnetic"}, "notes_on_the_results": {"notes": ["Where the gap without exact exchange is narrow or closed, as it is here, HSE06's electronic permittivity can be far off.", "The remaining notes are on the crystal's structure and ground state.", "The crystal's relaxation moved far from the starting structure.", "The crystal's strongest bonds, judged by their lengths, formed layers before its relaxation, and now form a three-dimensional network."]}, "run_times": {"this_property": ["HSE06 single point (12 atoms, 32 k-points, spin-polarised): 19 s on 16 vCPUs (Intel Xeon).", "HSE06 DFPT permittivity and Born charges with their ground state (12 atoms, 32 k-points, 400-point k-mesh for the field's response in a reduced basis, 784-point k-mesh for the sum of the electric susceptibility, 9-point k-mesh for the exact exchange in that response, spin-polarised): 32 min on 32 vCPUs (Intel Xeon).", "Together these used 17 vCPU-hours."]}}